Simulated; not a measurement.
{"formula": "CaSn(BO3)2", "space_group": "R-3", "property": "vacancy", "of": {"defect": "B vacancy", "charge": 0}, "method": {"name": "r²SCAN supercell, relaxed in a fixed cell", "program": "dft", "known_error": "In 25 pure metals the vacancy's energy was 0.3 eV from the measured one on average and up to 1.1 eV off, and five vacancies other than O's in compounds with a gap were 0.2 to 1.1 eV too low; no alloy or metallic compound was checked, and of magnetic compounds only two oxides, whose O vacancies were 0.3 and 0.9 eV too high."}, "notes": ["It is in a supercell of 130 atoms that repeats every 11.5 Å.", "In the compound the chemical potential of B is at most its element's, and wherever it is lower, the vacancy costs less by as much.", "Only the neutral defect was calculated, though in a crystal with a gap a charged one may cost less.", "The values leave out spin–orbit coupling.", "The remaining notes are on the crystal's structure and ground state.", "The gap in r²SCAN is typically 20 to 30% too narrow, by our tests."], "caution": "Some of these results are doubtful; see the notes after them.", "values": {"formation_energy_with_its_atom_put_in_its_element_eV": 10.13, "the_same_with_no_atom_moved_eV": 11.31, "element_as": "α-rhombohedral B (space group R-3m)", "change_of_net_moment_muB": 1.0}, "structure": {"cell": {"a": 4.868, "c": 16.104}, "sites": [["Ca", "3a", 0, 0, 0], ["Sn", "3b", 0, 0, 0.5], ["B", "6c", 0, 0, 0.2396], ["O", "18f", 0.0292, 0.7331, 0.2419]], "relaxed_in": "r²SCAN", "starting_structure": "a measured one from the Crystallography Open Database"}, "ground_state": {"method": "r²SCAN", "program": "dft", "energy_above_hull_meV_per_atom": 0, "magnetic_order": "none"}, "notes_on_the_results": {"notes": ["Relaxing moves the nearest atoms: 3 O by between 0.57 Å inwards and 0.17 Å outwards. The distances that shorten by 0.4 Å or more, to under 3.6 Å, are 1 O–O from 2.38 to 1.43 Å, 1 Ca–O from 3.36 to 2.83 Å, 1 O–Sn from 4.19 to 3.29 Å, 1 B–O from 3.85 to 3.38 Å and 1 O–O from 4.04 to 3.34 Å.", "The crystal's gap in r²SCAN is 4.73 eV, and the vacancy leaves 4.0 electrons in it, about 0.7 eV above the valence band, and 1.0 empty states in it, about 2.2 eV above the valence band.", "Many real oxides, nitrides and halides trap a hole on one or two anions beside a cation's vacancy, and a functional without exact exchange tends to spread it. So such a vacancy's empty levels may lie much deeper in the gap, and nothing here shows that it is a shallow acceptor.", "A learned potential (PET-OMat) gave DFT its first guess. It also pushed the atoms around this vacancy to look for other minima, and the lowest that it reached in that way led DFT to the form that counts. Such a search can miss a still lower one. Two further starting structures for DFT had a new bond between two of the vacancy's anions, or one anion moved into the empty site. Those gave no clearly lower form. Also relaxed: the same site from its first guess, 0.94 eV higher (its largest move is O's 0.28 Å)."]}, "run_times": {"this_property": ["The learned potential PET-OMat, relaxations of a supercell with a vacancy (129 atoms, 1 defect position): 1.7 min on 16 vCPUs (Intel Xeon).", "r²SCAN relaxation in a fixed cell, 9 runs (2×2×2 k-mesh): from 46 s (129 atoms, 7 steps) to 3.4 min (129 atoms, spin-polarised, 11 steps) on 16 vCPUs (AMD EPYC), summing to 17 min.", "r²SCAN single point, 11 runs: from 11 s (10 atoms, 351 k-points) to 4.1 min (129 atoms, 3×3×3 k-mesh, spin-polarised) on 16 vCPUs (AMD EPYC), summing to 17 min.", "r²SCAN single point (10 atoms, 104 k-points): 15 s on 4 vCPUs (AMD EPYC).", "Together these used 9.5 vCPU-hours.", "Its runs, timed or not, include those on the perfect crystal, but not any shared ones behind its element's energy."]}}